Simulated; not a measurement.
{"material": "amorphous W₆₄Si₃₆", "nominal_atomic_percent": {"Si": 36.0, "W": 64.0}, "how_its_cells_were_made": "The learned potential PET-MAD-S 1.6 cooled 6 melts of about 100 atoms (starting temperature 2800 to 3200 K) at 31 to 35 K/ps, with its pressure corrected to DFT's, to 45% of their starting temperature, and then to 300 K in a few ps. VASP, in r²SCAN at one k-point, without spin, then relaxed each glass's atoms and volume at 0 K. So fast a quench leaves more disorder than a real glass has, and the composition may really crystallise or unmix.", "cell": "Number 4 of 6. One cell's values scatter about the glass's.", "atoms_in_the_cell": {"Si": 36, "W": 64}, "structure": {"method": "A learned potential's quench, relaxed in r²SCAN by VASP.", "cubic_cell_side_angstrom": 11.452, "positions_angstrom": {"Si": [[4.43, 0.59, 10.91], [4.7, 6.42, 9.24], [9.4, 7.66, 7.74], [6.09, 4.23, 8.18], [4.35, 5.52, 5.0], [7.85, 11.15, 6.55], [11.44, 7.85, 2.24], [1.96, 2.68, 5.3], [10.03, 3.68, 1.51], [5.52, 2.76, 10.82], [10.81, 11.42, 4.32], [7.1, 0.82, 1.48], [0.53, 1.37, 1.4], [8.05, 3.4, 6.37], [10.28, 9.57, 9.11], [6.05, 8.18, 10.1], [2.16, 5.82, 8.45], [3.35, 1.93, 1.81], [5.85, 3.64, 4.46], [1.89, 9.18, 2.74], [0.99, 4.81, 3.78], [10.56, 8.81, 0.01], [5.71, 8.97, 7.24], [9.22, 4.83, 10.56], [8.67, 0.56, 10.94], [9.28, 6.02, 5.49], [1.39, 7.85, 6.98], [1.95, 6.01, 11.02], [3.84, 1.85, 8.54], [2.36, 10.77, 10.1], [6.97, 0.5, 8.9], [0.65, 1.23, 8.94], [9.01, 7.4, 1.59], [7.13, 5.13, 1.65], [4.25, 8.29, 2.31], [7.21, 8.83, 3.18]], "W": [[9.64, 0.44, 8.41], [5.31, 7.95, 4.78], [4.94, 5.86, 2.68], [10.3, 5.67, 2.97], [6.87, 6.98, 8.09], [10.06, 9.93, 6.37], [11.23, 5.78, 7.5], [7.72, 8.62, 5.75], [2.05, 5.21, 5.98], [3.2, 3.88, 3.49], [3.7, 4.19, 9.6], [6.65, 10.42, 10.93], [8.5, 3.74, 3.62], [2.03, 2.14, 10.89], [7.7, 6.51, 3.62], [4.56, 10.87, 8.59], [4.27, 9.51, 11.41], [1.02, 3.92, 1.28], [6.7, 5.51, 5.84], [7.91, 2.99, 0.48], [8.59, 7.46, 10.46], [0.18, 6.96, 4.92], [3.65, 4.22, 0.76], [6.62, 7.72, 1.02], [3.65, 10.2, 4.03], [0.46, 4.41, 9.85], [5.7, 10.76, 5.37], [0.31, 7.5, 9.36], [4.05, 6.85, 7.01], [3.06, 0.58, 6.42], [4.31, 1.55, 4.26], [10.5, 2.36, 10.81], [11.38, 2.53, 3.56], [1.78, 0.63, 3.71], [7.78, 9.52, 8.64], [10.98, 6.26, 0.33], [7.87, 2.76, 9.32], [8.65, 5.15, 8.05], [9.32, 1.51, 5.53], [10.84, 3.99, 5.63], [5.65, 10.48, 2.33], [11.28, 11.2, 10.94], [6.64, 5.38, 10.54], [1.06, 10.29, 8.04], [0.36, 1.04, 6.39], [4.18, 6.84, 0.15], [1.06, 9.76, 5.15], [9.45, 1.22, 2.27], [5.67, 3.04, 2.02], [8.4, 10.81, 3.88], [3.39, 9.41, 6.61], [2.87, 8.32, 9.23], [7.0, 1.44, 4.14], [2.47, 11.18, 1.14], [6.12, 1.67, 6.78], [1.67, 3.2, 7.76], [4.27, 3.49, 6.56], [2.05, 6.48, 2.11], [2.74, 7.48, 4.5], [11.26, 10.35, 2.15], [10.27, 3.02, 8.08], [9.76, 8.54, 3.9], [1.63, 8.59, 0.27], [8.68, 10.02, 1.22]]}}, "density": {"method": "The volume that VASP's r²SCAN gave after the learned potential's quench.", "known_error": "Against 31 measured amorphous metals it was 3% high on average, and its root-mean-square error in a change was 9%.", "g_per_cm3": 14.1}, "resistivity": {"method": "Calculated by the Kubo–Greenwood formula, in r²SCAN without spin, by our plane-wave PAW DFT code, at 500 eV on a shifted 3×3×3 mesh. The formula's delta function is broadened to a half-width of 0.1 eV at 1/e of its height. The conductivity is averaged over the axes. The structure is VASP's relaxed one, with no thermal motion, so the temperature enters only by the Fermi function. Spin–orbit coupling, localisation beyond the cell, and a real sample's impurities, voids and surfaces are left out.", "known_error": "It narrowly missed our bar on 93 measured amorphous metals with under 40% of Mn, Fe and Co. It was about 10% low on average, and the root-mean-square error of the logarithm was 26% (32% among films), against 53% for one constant. By a split made afterwards, the 71 that are based on transition metals give 21% against 28%, with 83% of clearly different pairs in the right order, where our bar is 85%. All ten that measure over 300 µΩ cm came out at 0.4 to 0.7 of that. Only one of the 93 held nitrogen, and none was a boride or phosphide of an early transition metal.", "at_300_k_microohm_cm": 204.0, "at_other_broadenings_microohm_cm": {"0.05 eV": 192.0, "0.2 eV": 185.0, "0.4 eV": 168.0}, "notes_on_the_results": {"cautions": ["The ten checked alloys that were calculated at over 200 µΩ cm came out at 0.5 to 1.4 of their measured values, and mostly too low."]}}, "density_of_states": {"method": "Our sums over the same levels, in r²SCAN without spin, by our plane-wave PAW DFT code, each broadened by exp(−x²/s²) with s = 0.15 eV, and counting both spins.", "known_error": "It wasn't checked against measurements. A measured Sommerfeld coefficient is larger than the bare one, by the electrons' coupling to vibrations and spins.", "at_the_fermi_level_per_ev_and_atom": 0.47}, "run_times": ["r²SCAN ground state and Kubo–Greenwood sums in our DFT code (100 atoms): 179 s on 16 vCPUs (AMD EPYC)."]}